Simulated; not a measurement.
{"film": "borophosphosilicate glass with three B and two P to 14 Si", "guest": "Sr", "charge": "+2", "method": "Plane-wave PAW DFT in our DFT code, at Γ, in fixed periodic cells with one added atom of the guest. Many starts were proposed by a learned potential, and r²SCAN found every structure here, with a cutoff of 330 eV, coarse grids and a held total spin. Energies are single points at those structures, with a free spin and the program's search for lower electronic states, in r²SCAN, r²SCAN+rVV10 and PBEsol at 570 eV, and in HSE06 and DD-PBE0 at 510 eV. (The cutoffs are smooth, and the program's warnings quote their upper ends, 10% higher.) Another method may prefer another site, spin or path than r²SCAN's. DD-PBE0 is PBE0 with 1/ε∞ of exact exchange, here 0.46. A full shell with a wide gap was tested for a magnetic state only in r²SCAN. There is no spin–orbit coupling, and no thermal or zero-point term. A cell's highest filled and lowest empty Kohn–Sham levels are given where they lie at the guest, shifted for its images, which can put them outside the gap.", "cells": "The film is modelled by 5 periodic cells, with no surface, which were chosen from 12 for a low energy and a wide gap. Each was built from chosen groups, with no dangling bond, by Wooten, Winer and Weaire's bond switching on our own rough springs, at a chosen 2.18 g/cm³, so its chemistry is assumed, and a deposited film has more defects. The learned potential PET-MAD-S 1.6 then relaxed each, with or without a brief anneal, and kept whichever of 40 or more local disturbances lowered it, and r²SCAN+rVV10 relaxed it to zero stress. This record uses 2 of them.", "check_against_measurements": "This film and charge haven't been checked. In the method's main check, which it missed, singly charged ions' barriers in SiO₂ and As₂Se₃ were about a quarter too low. Six looser comparisons were from 56% too low to 31% too high, and four disputed or doubtful measurements were missed by factors of 2 to 9.", "known_errors": "Cells' barriers scatter by a median 21% of their mean. A missed chain leaves a barrier too high, and a missed site too low. Searched twice as hard from another seed, 11 barriers under 2.8 eV moved by a mean of 7% (37% at worst). Higher ones are usually too high: 11 moved by a mean of 12% (39% at worst), mostly downwards. The RPA, at r²SCAN's structures, differed from 113 full shells' barriers by a mean of 4%, and VASP's r²SCAN from 14 barriers by 1%. In cells four times as large, 9 barriers at charge +1 moved by a mean of 1.4%, and 3 other saddles weren't found again. Real films have rarer and deeper traps, and other defects, than a few small cells do.", "film_alone": {"atoms_in_a_cell": {"Si": 28, "B": 6, "P": 4, "O": 75}, "density_g_per_cm3": 2.26, "r²SCAN_permittivity_at_Γ_as_a_median_of_three_cells": {"static": 3.95, "optical": 2.19}, "gap_at_Γ_eV": {"r²SCAN": 5.89, "r²SCAN+rVV10": 5.76, "PBEsol": 5.25, "HSE06": 7.01, "DD-PBE0": 9.91}}, "definitions": "A cell's barrier is the highest top on the lowest chain of hops found that takes the guest from its lowest site to a site at least 10 Å away, and counts from the lowest site. The search, in r²SCAN, pulled the guest from the low sites in many directions, ran elastic bands between some of them, converged the saddles that mattered, and relaxed to both sides of each. The other methods were run only at the first site and r²SCAN's one or two highest tops, so they can miss their own highest. It's that atom's own barrier, with no field and no other defect. The charge is the whole cell's, and the barrier has no correction for its images. The film's strain energy is that of its atoms as they stand, with the guest taken away, over the untouched film. Its lasting change compares the last site with the first, each emptied and relaxed. Two of the film's atoms count as bonded up to 0.33 Å over their covalent radii's sum, unless both are Si, Ge, B or P and they share two or more N, O or C neighbours. A bond is listed as broken or made only if their distance also changes by over 0.5 Å, and a metal's contacts with metals, Si or Ge aren't listed.", "this_charge's_mean_energy_over_the_stablest_at_mid-gap_eV": {"r²SCAN": 0.0, "HSE06": 0.0}, "mean_barrier_eV": {"r²SCAN": 2.37, "r²SCAN+rVV10": 2.34, "PBEsol": 2.2, "HSE06": 2.45, "DD-PBE0": 2.54}, "methods_spread_percent_of_r²SCAN's": 14, "methods_agree_on_the_cells'_order": true, "rates": {"about": "log₁₀ of the rate a second of such a move, from each method's mean barrier, with an assumed prefactor of 10¹³ a second, no field, and the film and the charge unchanged. An error of 0.2 eV is 1.5 powers of ten at 400 °C.", "100 °C": {"r²SCAN": -19.0, "r²SCAN+rVV10": -18.6, "PBEsol": -16.7, "HSE06": -20.1, "DD-PBE0": -21.3, "r²SCAN's_slowest_and_fastest_cells": [-19.7, -18.3]}, "400 °C": {"r²SCAN": -4.7, "r²SCAN+rVV10": -4.5, "PBEsol": -3.5, "HSE06": -5.3, "DD-PBE0": -6.0, "r²SCAN's_slowest_and_fastest_cells": [-5.1, -4.3]}}, "by_cell": {"cell 1": {"search": "4 paths that a learned potential proposed, 135 pulls and 7 bands met 33 sites and 16 converged saddles, in 7,384 force calls, of which the last 3,663 gained little or nothing.", "barrier_eV": {"r²SCAN": 2.42, "r²SCAN+rVV10": 2.37, "PBEsol": 2.22, "HSE06": 2.54, "DD-PBE0": 2.54}, "r²SCAN": {"lowest_site": {"film's_bonds_changed": "none", "neighbours_Å": "O 2.31, O 2.38, O 2.66, O 2.80, O 3.02, O 3.12", "guest's_Bader_charge_e": 1.75, "cell's_moment_μB": 0, "film's_strain_energy_eV": 1.0, "atoms_within_3.6_Å_of_the_guest_xyz": "O 0.37 -2.21 0.56; O -0.63 0.98 -2.08; O 0.50 1.65 2.03; O 2.68 0.55 -0.61; O -1.89 -1.86 -1.44; O -1.87 2.08 1.39; Si -0.50 2.89 1.69; O 1.85 -0.23 2.85; O -0.11 3.57 0.28; O 0.28 -2.27 -2.76"}, "highest_top": {"distance_from_the_lowest_site_Å": 9.6, "film's_bonds_changed_since_then": "none", "neighbours_Å": "O 2.39, O 2.49, O 2.49, O 2.66, O 2.73, O 2.80, O 2.81, O 2.98, O 2.99", "guest's_Bader_charge_e": 1.7, "cell's_moment_μB": 0, "film's_strain_energy_eV": 2.06, "atoms_within_3.6_Å_of_the_guest_xyz": "O 0.67 -1.66 1.58; O 1.22 1.28 -1.75; O -1.92 0.52 1.50; O -0.07 -0.78 -2.54; O -1.34 1.34 -1.96; O 0.10 0.49 2.76; O 0.10 2.64 0.97; P 1.17 -0.63 2.51; Si -0.01 0.84 -2.73; O 2.74 -0.33 -1.11; O 2.35 0.15 1.84; B -1.17 1.04 2.56; B 2.54 0.82 -1.82; O -0.89 -2.98 -1.42"}, "hops": [{"top_eV": 1.73, "top_is": "the highest point of a pull or a band, as no saddle converged", "neighbours_at_the_top_Å": "O 2.50, O 2.53, O 2.58, O 2.78, O 2.79, O 2.80, O 3.05", "next_site_eV": 0.12, "neighbours_there_Å": "O 2.33, O 2.40, O 2.62, O 2.68, O 2.94, O 3.09", "guest_moves_Å": 0.9, "film's_largest_move_Å": 1.1, "lesser_sites_passed": 1}, {"top_eV": 2.02, "neighbours_at_the_top_Å": "O 2.29, O 2.54, O 2.60, O 2.69, O 2.73, O 2.77, O 3.00, O 3.03", "next_site_eV": 1.37, "neighbours_there_Å": "O 2.31, O 2.57, O 2.61, O 2.70, O 2.77, O 3.07, O 3.10", "guest_moves_Å": 7.7, "film's_largest_move_Å": 0.4, "lesser_sites_passed": 4}, {"top_eV": 1.6, "neighbours_at_the_top_Å": "O 2.32, O 2.53, O 2.77, O 3.10", "next_site_eV": 1.19, "neighbours_there_Å": "O 2.28, O 2.52, O 2.58, O 2.61, O 2.66, O 2.86", "guest_moves_Å": 2.6, "film's_largest_move_Å": 1.5, "lesser_sites_passed": 2}, {"top_eV": 2.42, "neighbours_at_the_top_Å": "O 2.39, O 2.49, O 2.49, O 2.66, O 2.73, O 2.80, O 2.81, O 2.98, O 2.99", "next_site_eV": 1.86, "neighbours_there_Å": "O 2.33, O 2.43, O 2.52, O 2.68, O 2.70, O 2.75, O 2.87", "guest_moves_Å": 3.6, "film's_largest_move_Å": 0.9}], "film's_bonds_changed_at_the_end": "none", "lasting_change_in_the_film_eV": 0.0}}, "cell 2": {"search": "7 paths that a learned potential proposed, 180 pulls and 9 bands met 38 sites and 23 converged saddles, in 8,608 force calls, of which the last 3,634 gained little or nothing.", "barrier_eV": {"r²SCAN": 2.32, "r²SCAN+rVV10": 2.3, "PBEsol": 2.17, "HSE06": 2.35, "DD-PBE0": 2.54}, "r²SCAN": {"lowest_site": {"film's_bonds_changed": "none", "neighbours_Å": "O 2.40, O 2.43, O 2.56, O 2.64, O 2.87, O 3.04, O 3.16", "guest's_Bader_charge_e": 1.74, "cell's_moment_μB": 0, "film's_strain_energy_eV": 1.24, "atoms_within_3.6_Å_of_the_guest_xyz": "O -0.74 -0.87 -2.11; O -0.40 2.23 -0.90; O -2.45 -0.55 0.50; O 0.30 -1.12 2.38; O -0.88 1.13 2.49; O 1.18 1.27 -2.50; O -1.33 -2.85 0.23; P 0.29 2.53 -2.18; Si -0.80 -0.30 3.28; Si -2.79 -2.13 0.15"}, "highest_top": {"distance_from_the_lowest_site_Å": 3.4, "film's_bonds_changed_since_then": "none", "neighbours_Å": "O 2.19, O 2.41, O 2.46, O 2.52, O 2.77, O 3.17", "guest's_Bader_charge_e": 1.7, "cell's_moment_μB": 0, "film's_strain_energy_eV": 2.2, "atoms_within_3.6_Å_of_the_guest_xyz": "O 1.58 0.43 -1.45; O -1.93 0.74 -1.24; O 0.15 0.59 2.38; O -1.36 -1.32 1.66; O -2.00 -1.77 -0.73; Si -2.25 -0.74 -1.94; Si -0.40 -0.87 2.92; O 2.32 1.63 1.42; Si 0.99 2.00 2.27; Si -1.98 -2.51 0.71; O 0.10 2.99 1.32; O -1.07 -0.98 -2.99; P 2.20 -0.06 -2.70; O 0.77 -1.97 2.91"}, "hops": [{"top_eV": 2.32, "neighbours_at_the_top_Å": "O 2.19, O 2.41, O 2.46, O 2.52, O 2.77, O 3.17", "next_site_eV": 1.52, "neighbours_there_Å": "O 2.30, O 2.38, O 2.51, O 2.64, O 2.77, O 2.79, O 2.88", "guest_moves_Å": 4.7, "film's_largest_move_Å": 1.5, "lesser_sites_passed": 2}, {"top_eV": 2.28, "neighbours_at_the_top_Å": "O 2.57, O 2.59, O 2.60, O 2.71, O 2.81, O 3.05, O 3.09, O 3.09, O 3.19", "next_site_eV": 1.87, "neighbours_there_Å": "O 2.53, O 2.59, O 2.64, O 2.76, O 2.84, O 2.88, O 3.00", "guest_moves_Å": 9.0, "film's_largest_move_Å": 1.3, "lesser_sites_passed": 4}], "film's_bonds_changed_at_the_end": "none", "lasting_change_in_the_film_eV": 0.0}}}, "run_times": ["further relaxations at one charge, in r²SCAN at the searches' cutoff, in our DFT code, 2 runs (114 atoms): 74 to 78 s each on one H100.", "a stretch of the search for hops, in r²SCAN at the searches' cutoff, in our DFT code, 4 runs (114 atoms): 314 to 511 s each on one H100.", "searches for saddles and their ends with a learned potential, and not DFT, 4 runs (114 atoms): 80 to 242 s each on one shared H100.", "saddles from proposed paths, in r²SCAN at the searches' cutoff, in our DFT code, 2 runs (114 atoms): 65 to 144 s each on one H100.", "single points in r²SCAN, with the search for lower states, in our DFT code, 7 runs (113 to 114 atoms): 71 to 387 s each on 8 vCPUs (AMD EPYC 9755).", "single points in r²SCAN, then r²SCAN+rVV10, then PBEsol, with the search for lower states, in our DFT code, 5 runs (114 atoms): 102 to 110 s each on 8 vCPUs (AMD EPYC 9755).", "single points in HSE06, then DD-PBE0, with the search for lower states, in our DFT code, 5 runs (114 atoms): 18 to 25 s each on one H100.", "relaxations of the film with the guest taken out, in r²SCAN at the searches' cutoff, in our DFT code, 2 runs (113 atoms): 312 to 325 s each on 4 vCPUs (AMD EPYC 9755)."]}